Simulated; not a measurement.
{"series": "Ions by the loss of X from Zn(SH)X, in the gas", "what_changes": "the ligand X", "about": "These values are gathered from the members' own records, and the series may have further members that aren't given here. A pair of members is compared in the methods that have both. The methods disagree on it if two put it in opposite orders, each by more than any stated margin, and it's otherwise too close to tell if one is within that margin. Signs are counted likewise. A percentage is null where the mean size is within the margin. Agreement between methods doesn't show that they're right.", "quantities": [{"quantity": "the threshold at 0 K of dissociative attachment, with the electron on what is lost, in eV", "methods_and_checks": ["A threshold is the least energy that an electron has to bring for the parts at rest, with no barrier or resonance calculated, and a negative one means that the step gives out energy. Single points in PySCF, in a triple-zeta basis with diffuse functions (quadruple zeta for CCSD(T)), on ωB97X-D3(BJ) structures, with a shared spin–orbit shift and, unless the value is vertical, zero-point energy. A member may never have been made. Each ion has the lowest form that any start reached. Other isomers weren't searched for, and may lie lower. Thresholds of attachment aren't checked against measurements."], "members": [{"member": "e⁻ + ZnH(SH) → Zn(SH) + H⁻ (X = H)", "ωB97M-V": 2.61, "PBE0-D3(BJ)": 2.6, "r²SCAN-D4": 2.6, "B2GP-PLYP-D3(BJ)": 2.72, "CCSD(T)": 2.65}, {"member": "e⁻ + ZnMe(SH) → Zn(SH) + CH3⁻ (X = Me)", "ωB97M-V": 3.11, "PBE0-D3(BJ)": 3.1, "r²SCAN-D4": 3.06, "B2GP-PLYP-D3(BJ)": 3.1, "CCSD(T)": 3.17}, {"member": "e⁻ + ZnEt(SH) → Zn(SH) + C2H5⁻ (X = Et)", "ωB97M-V": 3.12, "PBE0-D3(BJ)": 3.13, "r²SCAN-D4": 3.09, "B2GP-PLYP-D3(BJ)": 3.16, "CCSD(T)": 3.24}, {"member": "e⁻ + Zn(SH)2 → Zn(SH) + SH⁻ (X = SH, sulfanyl)", "ωB97M-V": 1.33, "PBE0-D3(BJ)": 1.33, "r²SCAN-D4": 1.31, "B2GP-PLYP-D3(BJ)": 1.34, "CCSD(T)": 1.41}], "agreement": {"margin": 0.05, "all methods": {"on_each_member's_sign": {"agree": 4, "disagree": 0}, "on_each_pair's_order": {"agree": 5, "disagree": 0, "too_close_to_tell": 1}}, "PBE0-D3(BJ) against ωB97M-V": {"on_each_member's_sign": {"agree": 4, "disagree": 0}, "on_each_pair's_order": {"agree": 5, "disagree": 0, "too_close_to_tell": 1}, "mean_difference": -0.0025, "mean_absolute_difference_as_percent_of_the_mean_size": 0.3, "mean_absolute_difference_in_changes_between_members_as_percent_of_their_mean_size": 1.2}, "r²SCAN-D4 against ωB97M-V": {"on_each_member's_sign": {"agree": 4, "disagree": 0}, "on_each_pair's_order": {"agree": 5, "disagree": 0, "too_close_to_tell": 1}, "mean_difference": -0.0275, "mean_absolute_difference_as_percent_of_the_mean_size": 1.1, "mean_absolute_difference_in_changes_between_members_as_percent_of_their_mean_size": 2.2}, "B2GP-PLYP-D3(BJ) against ωB97M-V": {"on_each_member's_sign": {"agree": 4, "disagree": 0}, "on_each_pair's_order": {"agree": 5, "disagree": 0, "too_close_to_tell": 1}, "mean_difference": 0.0375, "mean_absolute_difference_as_percent_of_the_mean_size": 1.7, "mean_absolute_difference_in_changes_between_members_as_percent_of_their_mean_size": 6.6}, "CCSD(T) against ωB97M-V": {"on_each_member's_sign": {"agree": 4, "disagree": 0}, "on_each_pair's_order": {"agree": 5, "disagree": 0, "too_close_to_tell": 1}, "mean_difference": 0.075, "mean_absolute_difference_as_percent_of_the_mean_size": 2.9, "mean_absolute_difference_in_changes_between_members_as_percent_of_their_mean_size": 4.4}}}, {"quantity": "the threshold at 0 K of dissociative ionisation, in eV", "methods_and_checks": ["A threshold is the least energy that an electron has to bring for the parts at rest, with no barrier or resonance calculated, and a negative one means that the step gives out energy. Single points in PySCF, in a triple-zeta basis with diffuse functions (quadruple zeta for CCSD(T)), on ωB97X-D3(BJ) structures, with a shared spin–orbit shift and, unless the value is vertical, zero-point energy. A member may never have been made. Each ion has the lowest form that any start reached. Other isomers weren't searched for, and may lie lower. The check that follows covers only the members that are marked as within it. On 16 measured thresholds of dissociative ionisation (of halomethanes, three hydrides and three carbonyls), ωB97M-V is off by a mean of 0.25 eV (2.1%), which passes the limit of 3% that was set beforehand, as do its trends."], "members": [{"member": "e⁻ + ZnH(SH) → Zn(SH)⁺ + H + 2 e⁻ (X = H)", "ωB97M-V": 11.48, "PBE0-D3(BJ)": 11.38, "r²SCAN-D4": 11.61, "B2GP-PLYP-D3(BJ)": 11.36, "CCSD(T)": 11.49}, {"member": "e⁻ + ZnMe(SH) → Zn(SH)⁺ + CH3 + 2 e⁻ (X = Me)", "ωB97M-V": 11.27, "PBE0-D3(BJ)": 11.22, "r²SCAN-D4": 11.27, "B2GP-PLYP-D3(BJ)": 11.19, "CCSD(T)": 11.34}, {"member": "e⁻ + ZnEt(SH) → Zn(SH)⁺ + C2H5 + 2 e⁻ (X = Et)", "ωB97M-V": 10.99, "PBE0-D3(BJ)": 10.93, "r²SCAN-D4": 10.99, "B2GP-PLYP-D3(BJ)": 10.95, "CCSD(T)": 11.13}, {"member": "e⁻ + Zn(SH)2 → Zn(SH)⁺ + SH + 2 e⁻ (X = SH, sulfanyl)", "ωB97M-V": 11.71, "PBE0-D3(BJ)": 11.71, "r²SCAN-D4": 11.86, "B2GP-PLYP-D3(BJ)": 11.64, "CCSD(T)": 11.77}], "agreement": {"margin": 0.05, "all methods": {"on_each_member's_sign": {"agree": 4, "disagree": 0}, "on_each_pair's_order": {"agree": 6, "disagree": 0}}, "PBE0-D3(BJ) against ωB97M-V": {"on_each_member's_sign": {"agree": 4, "disagree": 0}, "on_each_pair's_order": {"agree": 6, "disagree": 0}, "mean_difference": -0.0525, "mean_absolute_difference_as_percent_of_the_mean_size": 0.5, "mean_absolute_difference_in_changes_between_members_as_percent_of_their_mean_size": 13.1}, "r²SCAN-D4 against ωB97M-V": {"on_each_member's_sign": {"agree": 4, "disagree": 0}, "on_each_pair's_order": {"agree": 6, "disagree": 0}, "mean_difference": 0.07, "mean_absolute_difference_as_percent_of_the_mean_size": 0.6, "mean_absolute_difference_in_changes_between_members_as_percent_of_their_mean_size": 24.5}, "B2GP-PLYP-D3(BJ) against ωB97M-V": {"on_each_member's_sign": {"agree": 4, "disagree": 0}, "on_each_pair's_order": {"agree": 6, "disagree": 0}, "mean_difference": -0.0775, "mean_absolute_difference_as_percent_of_the_mean_size": 0.7, "mean_absolute_difference_in_changes_between_members_as_percent_of_their_mean_size": 10.5}, "CCSD(T) against ωB97M-V": {"on_each_member's_sign": {"agree": 4, "disagree": 0}, "on_each_pair's_order": {"agree": 6, "disagree": 0}, "mean_difference": 0.07, "mean_absolute_difference_as_percent_of_the_mean_size": 0.6, "mean_absolute_difference_in_changes_between_members_as_percent_of_their_mean_size": 16.9}}}, {"quantity": "the threshold at 0 K of dissociative attachment, with the electron on what remains, in eV", "methods_and_checks": ["A threshold is the least energy that an electron has to bring for the parts at rest, with no barrier or resonance calculated, and a negative one means that the step gives out energy. Single points in PySCF, in a triple-zeta basis with diffuse functions (quadruple zeta for CCSD(T)), on ωB97X-D3(BJ) structures, with a shared spin–orbit shift and, unless the value is vertical, zero-point energy. A member may never have been made. Each ion has the lowest form that any start reached. Other isomers weren't searched for, and may lie lower. Thresholds of attachment aren't checked against measurements."], "members": [{"member": "e⁻ + ZnH(SH) → Zn(SH)⁻ + H (X = H)", "ωB97M-V": 1.61, "PBE0-D3(BJ)": 1.52, "r²SCAN-D4": 1.62, "B2GP-PLYP-D3(BJ)": 1.52, "CCSD(T)": 1.59}, {"member": "e⁻ + ZnMe(SH) → Zn(SH)⁻ + CH3 (X = Me)", "ωB97M-V": 1.4, "PBE0-D3(BJ)": 1.35, "r²SCAN-D4": 1.28, "B2GP-PLYP-D3(BJ)": 1.35, "CCSD(T)": 1.44}, {"member": "e⁻ + ZnEt(SH) → Zn(SH)⁻ + C2H5 (X = Et)", "ωB97M-V": 1.12, "PBE0-D3(BJ)": 1.07, "r²SCAN-D4": 1.0, "B2GP-PLYP-D3(BJ)": 1.11, "CCSD(T)": 1.23}, {"member": "e⁻ + Zn(SH)2 → Zn(SH)⁻ + SH (X = SH, sulfanyl)", "ωB97M-V": 1.83, "PBE0-D3(BJ)": 1.85, "r²SCAN-D4": 1.87, "B2GP-PLYP-D3(BJ)": 1.81, "CCSD(T)": 1.87}], "agreement": {"margin": 0.05, "all methods": {"on_each_member's_sign": {"agree": 4, "disagree": 0}, "on_each_pair's_order": {"agree": 6, "disagree": 0}}, "PBE0-D3(BJ) against ωB97M-V": {"on_each_member's_sign": {"agree": 4, "disagree": 0}, "on_each_pair's_order": {"agree": 6, "disagree": 0}, "mean_difference": -0.0425, "mean_absolute_difference_as_percent_of_the_mean_size": 3.5, "mean_absolute_difference_in_changes_between_members_as_percent_of_their_mean_size": 14.1}, "r²SCAN-D4 against ωB97M-V": {"on_each_member's_sign": {"agree": 4, "disagree": 0}, "on_each_pair's_order": {"agree": 6, "disagree": 0}, "mean_difference": -0.0475, "mean_absolute_difference_as_percent_of_the_mean_size": 4.9, "mean_absolute_difference_in_changes_between_members_as_percent_of_their_mean_size": 26.1}, "B2GP-PLYP-D3(BJ) against ωB97M-V": {"on_each_member's_sign": {"agree": 4, "disagree": 0}, "on_each_pair's_order": {"agree": 6, "disagree": 0}, "mean_difference": -0.0425, "mean_absolute_difference_as_percent_of_the_mean_size": 2.9, "mean_absolute_difference_in_changes_between_members_as_percent_of_their_mean_size": 11.5}, "CCSD(T) against ωB97M-V": {"on_each_member's_sign": {"agree": 4, "disagree": 0}, "on_each_pair's_order": {"agree": 6, "disagree": 0}, "mean_difference": 0.0425, "mean_absolute_difference_as_percent_of_the_mean_size": 3.5, "mean_absolute_difference_in_changes_between_members_as_percent_of_their_mean_size": 16.7}}}]}